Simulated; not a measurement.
{"formula": "KH3F4", "space_group": "R-3c", "property": "infrared spectrum", "method": {"name": "r²SCAN, from the harmonic vibrations at Γ and the Born charges", "program": "dft", "known_error": "In our tests of r²SCAN on 200 measured infrared and Raman lines of 41 crystals, half of the frequencies were within 1.6% and nine in ten within 7%, soft ones worst, but no intensity was compared with a measurement."}, "notes": ["By symmetry, the optical modes are 2A1g + 7Eg, seen in Raman spectra alone; 5A2u + 8Eu, seen in infrared spectra alone; and 3A1u + 5A2g, seen in neither.", "Only a few kinds of bond are examined in naming a mode's motion, so it may also stretch others.", "The lines are at their harmonic, transverse frequencies. Stability away from Γ wasn't calculated. Intensities are areas, averaged over directions and for a mole of the formula as it's written. A relative one has the largest as 100, and is null where symmetry forbids the line. Brackets give the direction of the field that is absorbed. Only the main shares of the kinetic energy are given.", "The remaining notes are on the crystal's structure and ground state.", "The gap of a halide in r²SCAN is typically 25 to 35% too narrow, by our tests."], "caution": "Some of these results are doubtful; see the notes after them.", "structure": {"cell": {"a": 7.437, "c": 11.509}, "sites": [["K", "6b", 0, 0, 0], ["H", "18e", 0.1909, 0, 0.25], ["F", "6a", 0, 0, 0.25], ["F", "18e", 0.3226, 0, 0.25]], "relaxed_in": "r²SCAN", "starting_structure": "a measured one from the Crystallography Open Database"}, "values": {"infrared_active_lines": 13, "strongest_line_cm-1": 2813, "its_intensity_km_per_mol": 7542, "total_intensity_km_per_mol": 8993, "highest_polar_longitudinal_frequency_cm-1": 3011, "lines": [{"frequency_cm-1": 65, "symmetry": "Eu (⊥ c)", "relative_intensity": 0, "raman_active": false, "kinetic_energy": "F 96%", "motion": "shifts HF groups"}, {"frequency_cm-1": 67, "symmetry": "A2u (∥ c)", "relative_intensity": 0, "raman_active": false, "kinetic_energy": "F 70%, K 29%", "motion": "shifts HF groups"}, {"frequency_cm-1": 90, "symmetry": "A2g", "relative_intensity": null, "raman_active": false, "kinetic_energy": "F 99%", "motion": "shifts HF groups"}, {"frequency_cm-1": 92, "symmetry": "Eg", "relative_intensity": null, "raman_active": true, "kinetic_energy": "F 98%", "motion": "shifts HF groups"}, {"frequency_cm-1": 95, "symmetry": "Eu (⊥ c)", "relative_intensity": 0, "raman_active": false, "kinetic_energy": "K 53%, F 45%"}, {"frequency_cm-1": 106, "symmetry": "A1u", "relative_intensity": null, "raman_active": false, "kinetic_energy": "K 98%"}, {"frequency_cm-1": 109, "symmetry": "A2u (∥ c)", "relative_intensity": 0, "raman_active": false, "kinetic_energy": "F 92%"}, {"frequency_cm-1": 116, "symmetry": "A2g", "relative_intensity": null, "raman_active": false, "kinetic_energy": "F 96%"}, {"frequency_cm-1": 121, "symmetry": "Eg", "relative_intensity": null, "raman_active": true, "kinetic_energy": "F 97%", "motion": "shifts HF groups"}, {"frequency_cm-1": 147, "symmetry": "Eu (⊥ c)", "relative_intensity": 1, "raman_active": false, "kinetic_energy": "K 72%, F 28%"}, {"frequency_cm-1": 155, "symmetry": "Eg", "relative_intensity": null, "raman_active": true, "kinetic_energy": "F 98%", "motion": "shifts HF groups"}, {"frequency_cm-1": 163, "symmetry": "A2u (∥ c)", "relative_intensity": 0, "raman_active": false, "kinetic_energy": "F 67%, K 31%", "motion": "shifts HF groups"}, {"frequency_cm-1": 170, "symmetry": "A2g", "relative_intensity": null, "raman_active": false, "kinetic_energy": "F 98%", "motion": "shifts HF groups"}, {"frequency_cm-1": 189, "symmetry": "Eu (⊥ c)", "relative_intensity": 0, "raman_active": false, "kinetic_energy": "F 62%, K 38%", "motion": "shifts HF groups"}, {"frequency_cm-1": 317, "symmetry": "A1g", "relative_intensity": null, "raman_active": true, "kinetic_energy": "F 95%", "motion": "shifts HF groups"}, {"frequency_cm-1": 317, "symmetry": "A1u", "relative_intensity": null, "raman_active": false, "kinetic_energy": "F 93%", "motion": "shifts HF groups"}, {"frequency_cm-1": 391, "symmetry": "Eu (⊥ c)", "relative_intensity": 2, "raman_active": false, "kinetic_energy": "F 93%"}, {"frequency_cm-1": 405, "symmetry": "Eg", "relative_intensity": null, "raman_active": true, "kinetic_energy": "F 95%"}, {"frequency_cm-1": 838, "symmetry": "A2u (∥ c)", "relative_intensity": 0, "raman_active": false, "kinetic_energy": "H 98%", "motion": "turns HF groups"}, {"frequency_cm-1": 889, "symmetry": "A2g", "relative_intensity": null, "raman_active": false, "kinetic_energy": "H 97%", "motion": "turns HF groups"}, {"frequency_cm-1": 922, "symmetry": "Eu (⊥ c)", "relative_intensity": 2, "raman_active": false, "kinetic_energy": "H 98%", "motion": "turns HF groups"}, {"frequency_cm-1": 974, "symmetry": "A2u (∥ c)", "relative_intensity": 6, "raman_active": false, "kinetic_energy": "H 96%", "motion": "turns HF groups"}, {"frequency_cm-1": 974, "symmetry": "A2g", "relative_intensity": null, "raman_active": false, "kinetic_energy": "H 96%", "motion": "turns HF groups"}, {"frequency_cm-1": 982, "symmetry": "Eg", "relative_intensity": null, "raman_active": true, "kinetic_energy": "H 98%", "motion": "turns HF groups"}, {"frequency_cm-1": 1018, "symmetry": "Eu (⊥ c)", "relative_intensity": 5, "raman_active": false, "kinetic_energy": "H 97%", "motion": "turns HF groups"}, {"frequency_cm-1": 1019, "symmetry": "Eg", "relative_intensity": null, "raman_active": true, "kinetic_energy": "H 95%", "motion": "turns HF groups"}, {"frequency_cm-1": 2813, "symmetry": "Eu (⊥ c)", "relative_intensity": 100, "raman_active": false, "kinetic_energy": "H 94%", "motion": "stretches H–F"}, {"frequency_cm-1": 2820, "symmetry": "Eg", "relative_intensity": null, "raman_active": true, "kinetic_energy": "H 94%", "motion": "stretches H–F"}, {"frequency_cm-1": 3136, "symmetry": "A1g", "relative_intensity": null, "raman_active": true, "kinetic_energy": "H 95%", "motion": "stretches H–F"}, {"frequency_cm-1": 3188, "symmetry": "A1u", "relative_intensity": null, "raman_active": false, "kinetic_energy": "H 95%", "motion": "stretches H–F"}]}, "ground_state": {"method": "r²SCAN", "program": "dft", "energy_above_hull_meV_per_atom": 0, "magnetic_order": "none"}, "notes_on_the_results": {"notes": ["The Born charges, as means over directions and each element's atoms, are 1.16 for K, 0.79 for H and −0.89 for F. A line's dipole needn't follow from the mean Born charges, since their principal values run from 0.38 to 1.60 for H and from −1.37 to −0.54 for F.", "A proton lies in a short hydrogen bond, which harmonic vibrations describe poorly."]}, "run_times": {"this_property": ["r²SCAN DFPT Γ-point phonons, permittivity and Born charges with their ground state (16 atoms, 50 k-points, further k-points of its own for the field's response): 17 s on 16 vCPUs (AMD EPYC)."]}}